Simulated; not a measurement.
{"material": "amorphous Si₈₃Sr₁₇ oxynitride with 67% N", "nominal_atomic_percent": {"N": 38.74, "O": 19.08, "Si": 35.01, "Sr": 7.17}, "how_its_cells_were_made": "The learned potential PET-MAD-S 1.6 cooled 6 melts of about 98 atoms (starting temperature 3400 to 4300 K) at 75 to 94 K/ps, with its pressure corrected to DFT's, to 45% of their starting temperature, and then to 300 K in a few ps. VASP, in r²SCAN+rVV10 without spin, then relaxed each glass's atoms and volume at 0 K. Springs kept the hot anions from pairing. So fast a quench leaves more disorder than a real glass has, and the composition may really crystallise or unmix.", "cell": "Number 4 of 6. One cell's values scatter about the glass's.", "atoms_in_the_cell": {"N": 38, "O": 18, "Si": 34, "Sr": 7}, "structure": {"method": "A learned potential's quench, last relaxed in r²SCAN+rVV10 by our DFT code.", "cubic_cell_side_angstrom": 10.792, "positions_angstrom": {"N": [[5.43, 3.79, 3.26], [3.91, 3.02, 6.98], [7.42, 10.51, 4.99], [5.23, 5.36, 0.84], [5.64, 9.67, 2.96], [4.9, 6.49, 3.44], [0.56, 1.39, 9.84], [10.79, 5.69, 2.31], [9.66, 7.28, 4.84], [4.78, 10.3, 5.7], [6.68, 9.27, 7.47], [0.23, 3.04, 6.01], [2.3, 9.45, 5.99], [2.95, 2.73, 0.4], [7.95, 8.09, 2.95], [2.61, 5.75, 10.77], [1.56, 7.36, 3.94], [8.62, 8.87, 0.31], [2.81, 4.89, 2.56], [8.04, 5.19, 3.68], [0.13, 8.39, 7.18], [8.63, 7.26, 7.62], [6.84, 7.26, 5.32], [10.68, 8.82, 2.3], [3.98, 7.72, 5.67], [4.3, 1.24, 3.48], [0.77, 3.86, 0.52], [3.05, 0.74, 8.19], [8.4, 10.6, 2.6], [6.04, 6.88, 8.05], [4.05, 8.99, 8.34], [5.98, 8.59, 10.31], [6.11, 1.35, 7.15], [0.21, 0.39, 7.19], [8.88, 4.57, 0.99], [9.59, 1.37, 4.9], [7.27, 2.16, 3.29], [4.24, 5.05, 8.72]], "O": [[2.18, 5.05, 6.89], [7.38, 0.28, 10.14], [1.27, 1.93, 3.65], [1.13, 4.82, 4.58], [6.7, 4.07, 7.94], [5.52, 1.9, 1.13], [8.68, 2.14, 7.41], [1.85, 3.54, 8.83], [0.14, 9.65, 4.74], [5.17, 5.33, 6.05], [9.86, 3.32, 3.23], [7.22, 3.41, 5.57], [1.67, 9.83, 9.29], [10.56, 5.68, 6.87], [10.4, 6.22, 10.2], [4.96, 2.06, 9.41], [3.16, 9.47, 3.53], [3.79, 0.06, 10.72]], "Si": [[6.34, 10.6, 6.34], [10.45, 5.17, 0.6], [4.49, 1.75, 7.85], [2.7, 8.34, 4.69], [3.05, 4.08, 7.89], [8.09, 6.9, 4.17], [0.76, 4.65, 6.16], [10.79, 8.24, 3.86], [3.84, 9.19, 6.6], [7.2, 9.63, 10.73], [9.92, 7.19, 6.57], [5.65, 8.46, 8.68], [9.08, 9.06, 1.93], [5.55, 2.1, 2.79], [4.54, 10.45, 3.94], [1.42, 2.75, 10.21], [1.42, 5.76, 3.27], [1.3, 0.59, 8.57], [7.19, 9.55, 3.49], [9.33, 4.74, 2.62], [7.15, 2.73, 7.04], [4.67, 5.16, 2.49], [3.28, 10.23, 9.25], [10.74, 2.51, 4.32], [2.34, 4.37, 0.98], [5.57, 5.27, 7.63], [7.19, 7.64, 6.96], [8.26, 0.85, 3.99], [4.29, 1.72, 0.05], [10.02, 1.72, 6.53], [0.67, 9.68, 6.28], [7.03, 3.78, 4.0], [5.21, 6.69, 5.05], [4.16, 5.4, 10.38]], "Sr": [[9.27, 9.64, 8.64], [4.5, 8.08, 1.59], [1.41, 6.89, 8.82], [1.49, 0.11, 2.21], [3.2, 3.11, 4.64], [8.22, 2.06, 0.75], [7.91, 6.4, 10.2]]}}, "density": {"method": "The volume that VASP's r²SCAN+rVV10 gave after the learned potential's quench.", "known_error": "It was 4% from the measured density (root mean square) in 45 oxide glasses and dense films.", "g_per_cm3": 3.16}, "thermal_conductivity": {"method": "Calculated by the harmonic theory of Allen and Feldman, in r²SCAN+rVV10 without spin, by our plane-wave PAW DFT code. That relaxed the cell's atoms again at its volume, to 0.003 eV/Å, and found its force constants by perturbation theory, at 500 eV and Γ. They were interpolated to 4×4×4 wavevectors, with the long-ranged forces of the Born charges. A mode's diffusivity sums its couplings to the others by the heat flux, and we gave that sum's delta function a Gaussian's standard deviation of 1.6 meV, which is four spacings of the lower half of the modes. The modes have Bose–Einstein statistics, and the structure is frozen at every temperature. Anharmonicity, the long free paths of sound waves, any electrons' heat and a film's interfaces are left out.", "known_error": "It usually reads low, and it failed its check on films. For about 55 bulk oxide glasses at room temperature, it gave a median 0.8 of the measured value, and 0.65 to 1.1 for eight in ten. About a quarter of those were measured as diffusivities, which we multiplied by our own heat capacities. For 19 oxide and nitride films the median was 0.8 too, but that range was 0.5 to 1.6, and it predicted the changes between one laboratory's films no better than assuming none. In–Zn and In–Ga–Zn oxides read 0.45 to 0.75, and no oxide of Hf or Zr could be checked. Other temperatures are nearly unchecked, and the cold values can be much lower still, as Si₃N₄'s was at 100 K.", "at_300_k_w_per_m_k": 0.874, "along_x_y_and_z_at_300_k_w_per_m_k": [0.918, 0.893, 0.81], "by_temperature_w_per_m_k": {"100 K": 0.362, "150 K": 0.549, "200 K": 0.689, "250 K": 0.794, "300 K": 0.874, "400 K": 0.982, "500 K": 1.05, "600 K": 1.09}}, "dielectric_response": {"method": "Perturbation theory in r²SCAN+rVV10 by our DFT code, on a shifted 2×2×2 mesh, with the ions' part from the harmonic modes at Γ. One soft mode can dominate that part in a cell.", "known_error": "These weren't themselves checked against measurements. In 356 oxide cells both constants were a median 2% above those of a method in VASP, whose static constant erred by about 25% against measured oxides. That one was 1.6 to 1.8 times too high for five of nine films with much La or Zr, and only 0.4 to 0.6 of the four highest measured constants, those of Nb₂O₅, SrTa₂O₆, LaLuO₃ and a bismuth borate.", "electronic_dielectric_constant": 3.45, "static_dielectric_constant": 8.97, "mean_born_charges_e": {"N": -2.31, "O": -1.94, "Si": 3.09, "Sr": 2.52}}, "run_times": ["r²SCAN+rVV10 relaxation, perturbation theory with a field and Allen–Feldman sums in our DFT code (97 atoms): 381 s on 16 vCPUs (AMD EPYC)."]}